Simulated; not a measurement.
{"formula": "Sc5Bi4Te", "space_group": "I4/m", "property": "electron–phonon coupling and superconductivity", "method": {"name": "Harmonic phonons and their coupling to the electrons by linear response in PBEsol, with spin–orbit coupling, and then the isotropic Eliashberg equations, with an assumed μ* of 0.13, the conventional value (arXiv:cond-mat/9604124), which we take at the phonons' root mean square energy", "program": "dft", "known_error": "In our tests on 11 heavy superconductors it gave 0.4 to 3.4 times the measured transition temperatures, and typically 0.8 times."}, "notes": ["The mesh of phonons stands for a supercell 12 Å wide. The electrons' smearing of 0.4 eV, with which the phonons were calculated, can hide a weak charge-density wave. For the sums over the Fermi surface, the phonons and their coupling were interpolated onto a much denser mesh.", "A transition temperature of zero means that none was found down to 0.1 K.", "It's in PBEsol since we don't run r²SCAN's linear response with spin–orbit coupling."], "caution": "Some of these results are doubtful; see the notes after them.", "structure": {"cell": {"a": 9.421, "c": 5.958}, "sites": [["Sc", "2a", 0, 0, 0], ["Sc", "8h", 0.1986, 0.3992, 0], ["Bi", "8h", 0.1, 0.7006, 0], ["Te", "2b", 0, 0, 0.5]], "relaxed_in": "r²SCAN+rVV10", "starting_structure": "a calculated one from the Alexandria database"}, "values": {"electron_phonon_coupling_lambda": 0.19, "lambda_by_the_element_that_moves": {"Sc": 0.11, "Bi": 0.07, "Te": 0.02}, "three_lowest_branches_share_of_lambda_percent": 12, "most_strongly_coupled_share_of_the_zone_that_gives_half_of_lambda_percent": 39, "superconducting_temperature_K": 0.0, "superconducting_temperature_at_other_mu_star_K": {"0.10": 0, "0.16": 0}, "superconducting_temperature_anisotropic_K": 0.0, "sommerfeld_coefficient_with_phonon_enhancement_mJ_per_K2_per_mol_of_formula_units": 9.5, "states_of_both_spins_at_fermi_level_per_eV_per_atom": 0.34, "plasma_energy_eV": 3.1, "root_mean_square_fermi_speed_1e6_m_per_s": 0.53, "coupling_weighted_logarithmic_mean_phonon_energy_meV": 14, "coupling_weighted_root_mean_square_phonon_energy_meV": 18, "lambda_times_mean_square_phonon_energy_meV2": 65, "phonon_energy_below_which_half_of_lambda_lies_meV": 21, "highest_phonon_energy_meV": 27}, "ground_state": {"method": "r²SCAN+rVV10", "program": "dft", "energy_above_hull_meV_per_atom": 8, "magnetic_order": "none"}, "notes_on_the_results": {"notes": ["The values aren't for the structure given, but for the one to which it relaxes again in PBEsol without dispersion forces or spin–orbit coupling, where its volume is 2.3% smaller.", "With an eighth of the points on the mesh for the Fermi surface, λ comes out within 1%. The full mesh's density of states is within 3% of the converged one. The phonons' own mesh wasn't refined."]}, "run_times": {"this_property": ["PBEsol single point, 2 runs (10 atoms): 6 s (32 k-points) and 29 s (360 k-points) on 4 vCPUs (Intel Xeon).", "PBEsol relaxation (10 atoms, 160 k-points, 5 steps): 7 s on 16 vCPUs (AMD EPYC).", "PBEsol+SOC DFPT electron–phonon coupling with its ground state, Boltzmann resistivity and Eliashberg equations (10 atoms, 6×6×6 k-mesh, 2×2×2 q-mesh, 14×14×14 fine k- and q-mesh): 2.4 h on 60 vCPUs (Intel Xeon).", "Together these used 145 vCPU-hours."]}}